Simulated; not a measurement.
{"formula": "K2PuCl6", "space_group": "C2/m", "property": "electric field gradients and quadrupole couplings", "method": {"name": "r²SCAN+U (U = 1 eV on Pu)", "program": "dft", "known_error": "In our tests on 74 crystals, none a known magnet or with a U, 83 quadrupole couplings lay typically 10% from the measured ones, but small ones can be far off, and in four salts with nearly degenerate d orbitals Fe's Mössbauer splittings were mostly 1.6 to 3 times too large."}, "notes": ["The gradients are for atoms at rest. Vzz is the tensor's principal value of largest size. A coupling is the size of eQVzz/h, for the isotope's tabulated quadrupole moment Q (Stone, IAEA, INDC(NDS)-0833, 2021). A site's number counts its element's sites in the structure's order.", "Spin–orbit coupling is left out, which can move the gradients at and beside Pu. In our tests it moved some heavy elements' by next to nothing, and Bi's in Bi₂Se₃ by over half.", "The gradients are those of the magnetic state, whose order, uneven filling of the orbitals or slight distortion can give a site a gradient or an asymmetry that the structure's symmetry forbids. Where it makes a site's atoms differ, the largest is given. An NQR line leaves out the hyperfine field of that order, which would split it.", "The remaining notes are on the crystal's structure and ground state.", "A real form can lie above another if it is made at high pressure or temperature. DFT can also misrank two forms, as r²SCAN puts rutile above anatase, and hcp Co above bcc.", "With spin–orbit coupling a gap in r²SCAN+U is usually too narrow, so it needn't be nearer the real one than the gap without.", "r²SCAN+U can choose the wrong magnetic order, or give one to a crystal that really has none."], "caution": "Some of these results are doubtful; see the notes after them.", "structure": {"cell": {"a": 12.845, "b": 7.346, "c": 7.396, "beta": 126.44}, "sites": [["K", "4i", 0.2506, 0, 0.7362], ["Pu", "2a", 0, 0, 0], ["Cl", "4i", 0.2423, 0, 0.1515], ["Cl", "8j", 0.0504, 0.2519, 0.2886]], "relaxed_in": "r²SCAN+U (U = 1 eV on Pu)", "starting_structure": "a measured one from the Crystallography Open Database"}, "values": {"sites": {"K": {"Vzz_1e21_V_per_m2": -0.83, "asymmetry": 0.32, "isotope": "39K", "quadrupole_coupling_size_MHz": 1.22, "highest_NQR_line_MHz": 0.619}, "Pu": {"Vzz_1e21_V_per_m2": null}, "Cl1": {"Vzz_1e21_V_per_m2": 2.82, "asymmetry": 0.94, "Vzz_axis": "towards a neighbouring Pu", "isotope": "35Cl", "quadrupole_coupling_size_MHz": 5.58, "highest_NQR_line_MHz": 3.17}, "Cl2": {"Vzz_1e21_V_per_m2": 4.47, "asymmetry": 0.2, "Vzz_axis": "at 14° to its shortest bond (to Pu)", "isotope": "35Cl", "quadrupole_coupling_size_MHz": 8.82, "highest_NQR_line_MHz": 4.44}}}, "ground_state": {"method": "r²SCAN+U", "program": "dft", "energy_above_hull_meV_per_atom": 17, "magnetic_order": "ferromagnetic", "kind_of_order_is_decided_in_this_method": false}, "notes_on_the_results": {"notes": ["In 10²¹ V/m², Vzz comes out as −13.0 (asymmetry 0.61) at Pu. That isn't given as a value, since the f shell may be partly filled, and this calculation can't be relied on for which of its orbitals are filled.", "By Löwdin's projections, Cl1's p orbital along the axis of Vzz holds 1.77 electrons, and the two across it 1.84 each on average; Cl2's p orbital along the axis of Vzz holds 1.75 electrons, and the two across it 1.85 each on average. These counts move charge from anions to cations, so they compare only between sites with like neighbours, and to about 0.03 electron. In our tests an imbalance of under 0.2 electron followed the gradient poorly.", "Where the asymmetry is near 1, Vzz's sign and axis say little.", "The remaining notes are on the crystal's structure and ground state.", "The crystal's relaxation moved far from the starting structure.", "Started from a learned potential's guess instead, DFT relaxes the crystal into another form, with space group C2/m and 31.05 Å³ per atom, which is 6 meV per atom lower.", "The crystal lies 17 meV per atom above another structure of this formula, one from Alexandria in space group P2_1/c.", "The ground state's moments on plutonium are the spins alone, without the orbital moments that spin–orbit coupling brings. The real moments on plutonium, and their order, may be quite different, or they may vanish.", "The magnetic order is undecided, since the lowest states are too close to rank with confidence. The spins lie 7.3 Å or more apart and hardly couple, so they would be paramagnetic at all but the lowest temperatures.", "The electrons with a U may settle in several states, and this is the lowest that a search found in this cell."]}, "run_times": {"this_property": ["r²SCAN+U single point with electric field gradients (9 atoms, 144 k-points, spin-polarised): 26 s on 16 vCPUs (AMD EPYC).", "r²SCAN+U single point (9 atoms, 144 k-points, spin-polarised): 22 s on 16 vCPUs (AMD EPYC).", "Together these used 13 vCPU-minutes."]}}